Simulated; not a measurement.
{"formula": "Ir2AgB2", "space_group": "I4/mmm", "property": "electric field gradients and quadrupole couplings", "method": {"name": "r²SCAN", "program": "dft", "known_error": "These runs use's own PAW data, which differ from the ground state's."}, "notes": ["The gradients are for atoms at rest. Vzz is the tensor's principal value of largest size. A coupling is the size of eQVzz/h, for the isotope's tabulated quadrupole moment Q (Stone, IAEA, INDC(NDS)-0833, 2021).", "Spin–orbit coupling is left out, which can move the gradients at and beside Ir. In our tests it moved some heavy elements' by next to nothing, and Bi's in Bi₂Se₃ by over half."], "caution": "Some of these results are doubtful; see the notes after them.", "structure": {"cell": {"a": 2.927, "c": 14.096}, "sites": [["Ir", "4e", 0, 0, 0.3581], ["Ag", "2a", 0, 0, 0], ["B", "4d", 0, 0.5, 0.25]], "relaxed_in": "r²SCAN", "starting_structure": "a calculated one from the Alexandria database"}, "values": {"sites": {"Ir": {"Vzz_1e21_V_per_m2": 12.6, "asymmetry": 0.0, "Vzz_axis": "along c", "isotope": "191Ir", "quadrupole_coupling_size_MHz": 248, "highest_NQR_line_MHz": 124}, "Ag": {"Vzz_1e21_V_per_m2": 4.26, "asymmetry": 0.0}, "B": {"Vzz_1e21_V_per_m2": -1.4, "asymmetry": 0.0, "isotope": "11B", "quadrupole_coupling_size_MHz": 1.37, "highest_NQR_line_MHz": 0.685}}}, "ground_state": {"method": "r²SCAN", "program": "dft", "energy_above_hull_meV_per_atom": 102, "magnetic_order": "none"}, "notes_on_the_results": {"notes": ["By Löwdin's projections in the DFT code, Ir's d orbitals hold 7.90 electrons, and dxy + dx²−y² − (dxz + dyz)/2 − dz² is +0.22, with z along the axis of Vzz. These counts move charge from anions to cations, so they compare only between sites with like neighbours, and to about 0.03 electron. A positive imbalance makes Vzz more positive, but uneven p orbitals, which aren't counted, often outweigh it.", "The gradient at Ir is less sure than the known error says.", "At Ag and B, a coarser mesh of k-points may change the gradient by up to a quarter, or by 0.04 × 10²¹ V/m² where it is small."]}, "run_times": {"this_property": ["r²SCAN single point with electric field gradients (5 atoms, 6,400 k-points): 1.8 min on 4 vCPUs (Intel Xeon).", "r²SCAN single point with electric field gradients on a coarser k-mesh as a check (5 atoms, 3,125 k-points): 12 s on 4 vCPUs (Intel Xeon).", "r²SCAN single point (5 atoms, 1,600 k-points): 19 s on 4 vCPUs (Intel Xeon).", "Together these used 9.4 vCPU-minutes."]}}